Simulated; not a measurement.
{"formula": "IrSb2", "space_group": "Pnnm", "property": "Mössbauer parameters", "of": {"nucleus": "193Ir"}, "method": {"name": "r²SCAN", "program": "dft", "known_error": "These runs use's own PAW data, which differ from the ground state's."}, "notes": ["Spin–orbit coupling is left out, which can move the gradients at and beside Ir and Sb. In our tests it moved some heavy elements' by next to nothing, and Bi's in Bi₂Se₃ by over half."], "caution": "The crystal's structure or ground state is in some doubt; see the notes after the results.", "values": {"sites": {"Ir": {"isomer_shift_mm_per_s": -0.26, "quadrupole_splitting_mm_per_s": 3.9, "Vzz_1e21_V_per_m2": 24.9, "asymmetry": 0.31, "Vzz_axis": "along c"}}}, "structure": {"cell": {"a": 5.587, "b": 6.587, "c": 3.697}, "sites": [["Ir", "2a", 0, 0, 0], ["Sb", "4g", 0.1988, 0.3633, 0]], "relaxed_in": "r²SCAN", "starting_structure": "a calculated one from the Alexandria database"}, "ground_state": {"method": "r²SCAN", "program": "dft", "energy_above_hull_meV_per_atom": 43, "magnetic_order": "none"}, "notes_on_the_results": {"notes": ["The parameters are for atoms at rest. Velocities are for the γ ray of 73 keV. The splitting has the sign of eQVzz, for the ground level's tabulated quadrupole moment Q of +751 mb (Stone, IAEA, INDC(NDS)-0833, 2021).", "By Löwdin's projections in the DFT code, Ir's d orbitals hold 8.20 electrons, and dxy + dx²−y² − (dxz + dyz)/2 − dz² is −0.02, with z along the axis of Vzz. These counts move charge from anions to cations, so they compare only between sites with like neighbours, and to about 0.03 electron. A positive imbalance makes Vzz more positive, but uneven p orbitals, which aren't counted, often outweigh it.", "The isomer shift is against Ir metal, from the density at the nucleus by a straight line that is fitted to the measured shifts of 7 sites. So few sites make the known error itself unsure, and five of them are complex ions, which we calculated in salts of our own choice.", "The remaining notes are on the crystal's structure and ground state.", "The crystal lies 43 meV per atom above another structure of this formula, one from the Materials Project in space group P2_1/c."]}, "run_times": {"this_property": ["r²SCAN single point with electric field gradients (6 atoms, 2,880 k-points): 99 s on 4 vCPUs (Intel Xeon).", "r²SCAN single point with electric field gradients on a coarser k-mesh as a check (6 atoms, 1,344 k-points): 62 s on 4 vCPUs (Intel Xeon).", "r²SCAN single point (6 atoms, 660 k-points): 23 s on 4 vCPUs (Intel Xeon).", "Together these used 12 vCPU-minutes."]}}